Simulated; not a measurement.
{"formula": "LiIn2GaF6", "space_group": "Fm-3m", "property": "orbital make-up of the electronic states", "method": {"name": "r²SCAN, with Löwdin's projections of the states", "program": "our DFT code", "known_error": "In our tests on 61 crystals, our DFT code and VASP agreed within 0.05 eV on a centre and 1 point on a share nine times in ten, but another choice of orbitals often changes a share by 10 to 60% of itself, and typically moves a centre by 0.1 eV, or by 0.3 for an early metal's d and 0.7 for a metal's p."}, "notes": ["Our DFT code projects the states on free atoms' orbitals, made orthogonal by Löwdin's method, and our own script averages over energy, so counts and shares are approximate.", "A shell's centre is the mean energy of the middle 80% of its filled states, over all its element's atoms, and its marks are the means around their 10% and 90% points. Its count includes its share of the bonds, so a formally empty shell has one too.", "What a shell has below the lowest energy that is counted, as in the 2s bands of N, O and F, is left out, so its count can be short.", "Energies are from the valence-band top, and states are counted down to −12 eV, or −17 for In 5s and Ga 4s. A shell may have gaps between its marks, so its centre is a mean and needn't be a level. Weight in a distant band can pull a mark far out, and the centre too.", "The shares of the highest filled and the lowest empty state are means over any states that are degenerate with them. Those within 0.3 eV can differ, since a flatter band nearby can outweigh that state.", "The rest of the states lies in shells that aren't named, such as most elements' outer s, or in no orbital, as between the atoms. Most metals' empty p shells aren't projected on, so their neighbours' counts and shares take in part of that weight.", "These states are calculated without spin–orbit coupling, which would split In 5p.", "The remaining notes are on the crystal's structure and ground state.", "The gap of a halide in r²SCAN is typically 25 to 35% too narrow, by our tests."], "structure": {"cell": {"a": 8.187}, "sites": [["Li", "4a", 0, 0, 0], ["In", "8c", 0.25, 0.25, 0.25], ["Ga", "4b", 0.5, 0.5, 0.5], ["F", "24e", 0.266, 0, 0]], "relaxed_in": "r²SCAN", "starting_structure": "a calculated one from the Alexandria database"}, "values": {"filled_shells": {"In 5s": {"electrons_per_atom": 1.8, "centre_eV": -1.31, "lower_mark_eV": -5.7, "upper_mark_eV": -0.2}, "In 5p": {"electrons_per_atom": 0.5, "centre_eV": -4.75, "lower_mark_eV": -5.8, "upper_mark_eV": -1.9}, "Ga 4s": {"electrons_per_atom": 0.4, "centre_eV": -7.88, "lower_mark_eV": -8.0, "upper_mark_eV": -7.8}, "Ga 4p": {"electrons_per_atom": 0.6, "centre_eV": -6.05, "lower_mark_eV": -6.3, "upper_mark_eV": -3.9}, "F 2p": {"electrons_per_atom": 5.6, "centre_eV": -4.62, "lower_mark_eV": -6.3, "upper_mark_eV": -3.6}}, "shares_within_0.3_eV_of_the_valence_band_top_percent": {"In 5s": 72, "F 2p": 25, "Ga 4p": 1, "In 5p": 1, "the rest": 1}, "shares_within_0.3_eV_of_the_conduction_band_bottom_percent": {"In 5p": 74, "F 2p": 8, "Ga 4s": 3, "In 5s": 1, "the rest": 13}, "shares_of_the_highest_filled_state_percent": {"In 5s": 78, "F 2p": 22}, "shares_of_the_lowest_empty_state_percent": {"In 5p": 76, "F 2p": 7, "Ga 4s": 3, "the rest": 14}}, "ground_state": {"method": "r²SCAN", "program": "our DFT code", "energy_above_hull_meV_per_atom": 64, "magnetic_order": "none"}, "run_times": {"this_property": ["Our DFT code, r²SCAN single point with density of states (10 atoms, 6×6×6 k-mesh, 12×12×12 k-mesh for the density of states): 6 s on 16 vCPUs (Intel Xeon)."]}}